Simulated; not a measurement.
{"formula": "Rh6Sn4B", "space_group": "P6_3/mmc", "property": "Bader charges", "method": {"name": "r²SCAN, with Bader's analysis of the density", "program": "our DFT code", "known_error": "In our tests on over 100 crystals, our DFT code's and VASP's mean charges of an element differed by 0.01 e in the median, and by about 0.3 e at most, in perchlorates, where our DFT code's match a calculation with all the electrons."}, "notes": ["Sites are numbered by element in the order of the structure's list, and are given only where an element's atoms differ by 0.05 e or more.", "A Bader charge is not an oxidation state: in a salt it's usually smaller, and in an alloy it also counts how the atoms share the space.", "Our own script averages the atoms' charges, and gives any maximum of the density on a bond between two like atoms of a non-metal or metalloid to those atoms.", "Electrons between the atoms, as in an electride, count as an atom's unless the density has a maximum there.", "The values leave out spin–orbit coupling."], "structure": {"cell": {"a": 5.614, "c": 13.752}, "sites": [["Rh", "12k", 0.1679, 0.3358, 0.0936], ["Sn", "2b", 0, 0, 0.25], ["Sn", "2c", "1/3", "2/3", 0.25], ["Sn", "4f", "1/3", "2/3", 0.5759], ["B", "2a", 0, 0, 0]], "relaxed_in": "r²SCAN", "starting_structure": "a measured one from the Crystallography Open Database"}, "values": {"mean_charges_e": {"Rh": -0.5, "Sn": 0.71, "B": 0.17}, "charges_of_unlike_sites_e": {"Sn1": 0.75, "Sn2": 0.63, "Sn3": 0.74}, "mean_basin_volumes_Å3": {"Rh": 17.2, "Sn": 19.7, "B": 5.9}}, "ground_state": {"method": "r²SCAN", "program": "our DFT code", "energy_above_hull_meV_per_atom": 0, "magnetic_order": "none"}, "run_times": {"this_property": ["Our DFT code, r²SCAN single point with Bader charges (22 atoms, 324 k-points): 30 s on 16 vCPUs (AMD EPYC)."]}}